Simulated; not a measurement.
{"material": "WSi₂ on InAlP₂(001)", "family": "semiconductors under one contact", "design": {"semiconductor": "InAlP2", "face": "(001)", "contact": "WSi2"}, "name": "WSi₂ on InAlP₂(001)", "semiconductor": "InAlP2", "semiconductor_face": "(001)", "contact": "WSi2", "contact_structure": "MoSi₂ type", "contact_space_group": "I4/mmm", "spin": "none, so any magnetic order is left out", "terminating_element": null, "segregated_element": null, "method": "Periodic cells of alternating semiconductor and contact, each with two interfaces and its own orientation of the contact, which takes the strain. The learned potential PET-MAD chose each cell's endings and arrangement. Our DFT code then relaxed all but the semiconductor's middle in r²SCAN (PAW, 480 eV). A barrier joins r²SCAN's Fermi level to the bulk's HSE06 band edges through the electrostatic potential in that middle, with spin–orbit coupling in the valence edge. It and the interface energy are means of the cell's two interfaces. The interface energy is against the bulk semiconductor and the strained contact, whose strain energy is the learned potential's, at the chemical potentials given, which are in the middle of any range that is left free, and against the pure element for any added atoms. That with no reservoir has each cell at the potentials that favour it least, of those that the two crystals allow with the difference between the two mixed elements held as given. A relaxation has settled once its forces are under 0.12 eV/Å and the next step promises under 0.03 eV, or once they are under 0.35 eV/Å and two steps have gained under 0.03 eV.", "check_against_measurements": {"summary": "The calculated electron barriers were compared with 84 published values, for cleanly laid metals and a few silicides on 16 semiconductors, and their difference between two semiconductors under one contact was 0.42 eV off (root mean square), or 0.38 eV without two partly finished cases. Diamond, SiC, GaN and ZnO were then set aside, as their barriers had been 0.6 to 1.2 eV off in separate checks of changing the contact, and on the other eleven it was 0.30 eV off, against 0.58 eV for predicting none, with barriers that were 0.16 eV too low on average, and nearly 0.4 eV on ZnS, ZnTe and CdTe. The difference between two contacts on one III–V crystal was worse than predicting none, and so was that between two nitrides or other such compounds on Si or Ge. On Ge, counting a later comparison, six of the seven contacts that were calculated under 0.35 eV measure 0.49 to 0.60. The ordered alloys, InAs, GaSb, AlSb, AlP, BP, BAs, BeTe, CdSe, the polar faces of CdS, compound contacts on any of these but Si and Ge, hole barriers, interface energies and the effect of changing the face are unchecked.", "properties": {"electron barrier": {"bar": "missed, with an error in a change of 0.42 eV, against a bar of 0.40 and 1.50 for predicting no change, once two partly finished cases are counted", "least_change_taken_as_resolved": "0.45 eV"}}, "failed": {"a barrier's change between two contacts on one III–V crystal": "an error in a change of 0.22 eV, against a bar of 0.40 and 0.17 for predicting no change", "a barrier's change between two nitrides or other such compounds on Si or Ge": "an error in a change of 0.36 eV, against a bar of 0.40 and 0.26 for predicting no change"}}, "notes": ["every interface is clean and at 0 K; the search lets the outer 3 to 4 Å of each crystal mix, which for a reactive metal can take up most or all of the contact, as that may be only 11 Å thick", "the search is short and can miss the lowest arrangement, and the barriers have no image lowering or band bending", "the k-mesh is shifted to leave out the zone's centre, so states at a band's very edge aren't sampled; a negative barrier means that the Fermi level lies in the band, and its size is rough", "VASP supplied the band edges' small steps from the k-mesh to the true extrema, and the spin–orbit shift", "the two mixed elements' chemical potentials differ as the energies of formation of InP and AlP do, or as nearly as the contact allows", "InAlP₂ is an ordered crystal, which stands for the alloy with equal parts"], "caution": "Some of these results are doubtful; see the notes after them.", "electron_barrier_eV": 1.12, "hole_barrier_eV": 1.11, "hse06_band_gap_eV": 2.23, "interface_energy_J_per_m2": 2.02, "interface_energy_with_no_reservoir_J_per_m2": 2.33, "values_are": "means over the cells", "cells_without_a_result": 0, "barrier_standard_error_eV": 0.13, "barrier_standard_error_is": "from the difference between a cell's two interfaces", "chemical_potentials_against_the_elements_eV": {"In": -0.36, "Al": -1.1, "P": -0.36, "W": -0.47, "Si": -0.23}, "cells": [{"contact_face": "(001)", "contact_strains_percent": [-1.2, -1.2], "area_angstrom2": 80.5, "formula": "Al20In20P45Si58W32", "electron_barrier_eV": 1.09, "hole_barrier_eV": 1.14, "interface_energy_J_per_m2": 2.07, "rough_electron_barriers_at_the_semiconductors_upper_and_lower_faces_from_the_field_in_its_middle_eV": [0.85, 1.34], "k_mesh": [4, 4, 1], "largest_force_eV_per_angstrom": 0.106, "relaxation_settled": true, "thickest_mixed_layer_angstrom": 0.0, "contact_atoms": 90, "contact_atoms_over_3.6_angstrom_from_the_semiconductors": 63, "structure_from_the_learned_potential": {"lattice_angstrom": [[4.012, 8.024, 0.0], [-8.024, 4.012, 0.0], [1.153, 0.65, 39.209]], "species": ["Si", "Si", "Si", "Si", "Si", "Si", "Si", "Si", "Si", "Si", "Si", "Si", "Si", "Si", "Si", "Si", "W", "W", "W", "W", "W", "W", "W", "W", "P", "P", "P", "Si", "P", "P", "P", "In", "In", "In", "In", "In", "P", "P", "P", "P", "P", "Al", "Al", "Al", "Al", "Al", "P", "P", "P", "P", "P", "In", "In", "In", "In", "In", "P", "P", "P", "P", "P", "Al", "Al", "Al", "Al", "Al", "P", "P", "P", "P", "P", "In", "In", "In", "In", "In", "P", "P", "P", "P", "P", "Al", "Al", "Al", "Al", "Al", "P", "P", "P", "P", "P", "In", "In", "In", "In", "In", "P", "P", "P", "P", "P", "Al", "Al", "Al", "Al", "Al", "P", "P", "Si", "P", "P", "Si", "Si", "Si", "Si", "Si", "Si", "Si", "Si", "W", "W", "W", "W", "W", "W", "W", "W", "Si", "Si", "Si", "Si", "Si", "Si", "Si", "Si", "Si", "Si", "Si", "Si", "Si", "Si", "Si", "Si", "W", "W", "W", "W", "W", "W", "W", "W", "Si", "Si", "Si", "Si", "Si", "Si", "Si", "Si", "Si", "Si", "Si", "Si", "Si", "Si", "Si", "Si", "W", "W", "W", "W", "W", "W", "W", "W"], "cartesian_positions_angstrom": [[-1.715, 9.954, -15.745], [-0.7, 6.944, -15.742], [2.305, 7.944, -15.736], [-2.713, 2.936, -15.739], [-3.724, 5.942, -15.736], [0.32, 3.941, -15.726], [-6.72, 4.949, -15.724], [-4.731, 8.943, -15.72], [-1.712, 4.935, -14.486], [0.287, 8.966, -14.465], [-2.712, 7.946, -14.464], [-3.703, 10.955, -14.45], [-0.708, 1.933, -14.437], [-4.727, 3.924, -14.438], [1.306, 5.955, -14.331], [-5.713, 6.925, -14.306], [2.303, 8.0, -13.209], [-0.784, 7.0, -13.198], [-3.63, 5.876, -13.195], [0.231, 3.96, -13.172], [-4.625, 8.961, -13.156], [-2.752, 2.939, -13.141], [-6.731, 4.859, -13.129], [-1.701, 9.949, -13.08], [0.319, 8.853, -11.948], [-3.803, 10.984, -11.92], [-1.643, 4.971, -11.924], [-0.676, 1.962, -11.903], [-2.74, 7.865, -11.845], [-4.736, 4.005, -11.842], [1.826, 4.426, -11.314], [-6.109, 6.137, -10.182], [-1.973, 10.072, -10.004], [1.992, 6.448, -9.783], [-2.041, 6.195, -9.702], [-1.961, 1.35, -9.649], [-4.165, 6.006, -8.382], [-3.946, 10.02, -8.302], [-0.019, 10.022, -8.312], [0.11, 1.989, -8.271], [-0.019, 6.077, -8.201], [-4.044, 8.01, -7.034], [-4.008, 4.023, -7.042], [-0.008, 3.998, -7.002], [-3.927, 12.025, -6.983], [-0.037, 8.065, -6.924], [-5.965, 4.006, -5.675], [1.997, 4.017, -5.702], [2.037, 8.031, -5.709], [-2.017, 4.009, -5.716], [-2.057, 8.02, -5.681], [-2.006, 10.03, -4.14], [-6.018, 6.018, -4.14], [2.006, 6.018, -4.14], [-2.006, 2.006, -4.14], [-2.006, 6.018, -4.14], [0.0, 10.03, -2.588], [-4.012, 6.018, -2.588], [-4.012, 10.03, -2.588], [0.0, 2.006, -2.588], [0.0, 6.018, -2.588], [-4.012, 4.012, -1.294], [-4.012, 8.024, -1.294], [0.0, 0.0, -1.294], [0.0, 4.012, -1.294], [0.0, 8.024, -1.294], [-6.018, 4.012, 0.0], [2.006, 4.012, 0.0], [2.006, 8.024, 0.0], [-2.006, 4.012, 0.0], [-2.006, 8.024, 0.0], [-2.006, 10.03, 1.552], [-6.018, 6.018, 1.552], [2.006, 6.018, 1.552], [-2.006, 2.006, 1.552], [-2.006, 6.018, 1.552], [0.0, 10.03, 3.104], [-4.012, 6.018, 3.104], [-4.012, 10.03, 3.104], [0.0, 2.006, 3.104], [0.0, 6.018, 3.104], [-4.012, 4.012, 4.398], [-4.012, 8.024, 4.398], [0.0, 0.0, 4.398], [0.0, 4.012, 4.398], [0.0, 8.024, 4.398], [-5.996, 3.993, 5.706], [2.009, 4.002, 5.727], [2.015, 8.035, 5.676], [-2.022, 3.977, 5.731], [-2.022, 8.035, 5.662], [-2.126, 6.041, 7.192], [2.087, 6.052, 7.234], [-1.943, 9.998, 7.247], [-6.033, 5.987, 7.262], [-2.038, 1.956, 7.293], [-0.051, 6.163, 8.6], [-3.908, 10.092, 8.811], [-0.013, 1.905, 8.836], [-4.058, 6.013, 8.884], [-0.004, 9.876, 8.931], [-0.028, 4.106, 9.689], [-4.04, 3.909, 10.098], [-4.0, 8.106, 10.133], [-0.052, 7.851, 10.291], [-8.015, 3.992, 10.32], [1.86, 4.611, 10.941], [-1.917, 4.145, 11.027], [2.208, 6.823, 11.581], [-5.963, 3.996, 11.6], [-2.108, 7.923, 11.666], [-2.247, 5.832, 12.537], [-0.57, 0.679, 12.977], [-3.655, 9.559, 13.025], [-4.485, 2.621, 13.03], [0.41, 7.523, 13.047], [-5.538, 5.696, 13.057], [1.433, 4.479, 13.106], [-1.512, 3.474, 13.104], [-6.574, 3.59, 14.231], [-1.557, 8.624, 14.232], [2.434, 6.612, 14.3], [-2.563, 1.558, 14.352], [-3.561, 4.59, 14.369], [-0.522, 5.562, 14.371], [0.453, 2.557, 14.386], [-4.59, 7.622, 14.413], [-2.548, 6.615, 15.523], [-4.582, 2.563, 15.579], [-3.558, 9.618, 15.577], [-0.554, 0.553, 15.592], [0.43, 7.592, 15.609], [-5.562, 5.581, 15.625], [1.468, 4.58, 15.648], [-1.562, 3.574, 15.649], [-3.561, 4.595, 16.92], [-2.565, 1.57, 16.918], [0.448, 2.57, 16.937], [-6.576, 3.578, 16.904], [-1.563, 8.598, 16.901], [-0.563, 5.593, 16.927], [2.453, 6.592, 16.927], [-4.555, 7.598, 16.924], [-5.571, 5.585, 18.244], [-4.573, 2.58, 18.228], [-1.561, 3.58, 18.246], [-0.556, 0.569, 18.235], [-3.562, 9.606, 18.231], [-2.56, 6.599, 18.228], [0.445, 7.598, 18.234], [1.453, 4.588, 18.254], [-3.564, 4.588, 19.526], [-2.562, 1.576, 19.526], [0.449, 2.579, 19.535], [-6.573, 3.583, 19.528], [-1.559, 8.599, 19.524], [-0.556, 5.59, 19.528], [2.455, 6.592, 19.538], [-4.565, 7.595, 19.536], [-5.569, 5.59, 20.869], [-4.568, 2.58, 20.856], [-1.558, 3.583, 20.863], [-0.555, 0.573, 20.867], [-3.567, 9.599, 20.87], [-2.563, 6.592, 20.86], [0.448, 7.594, 20.863], [1.455, 4.586, 20.875], [0.448, 2.581, 22.16], [-6.571, 3.584, 22.153], [-3.568, 4.583, 22.159], [-2.566, 1.582, 22.152], [2.455, 6.594, 22.176], [-4.567, 7.592, 22.182], [-1.56, 8.601, 22.147], [-0.557, 5.588, 22.144]]}, "structure_relaxed_in_r2scan": {"lattice_angstrom": [[4.012, 8.024, 0.0], [-8.024, 4.012, 0.0], [1.162, 0.776, 39.275]], "species": ["Si", "Si", "Si", "Si", "Si", "Si", "Si", "Si", "Si", "Si", "Si", "Si", "Si", "Si", "Si", "Si", "W", "W", "W", "W", "W", "W", "W", "W", "P", "P", "P", "Si", "P", "P", "P", "In", "In", "In", "In", "In", "P", "P", "P", "P", "P", "Al", "Al", "Al", "Al", "Al", "P", "P", "P", "P", "P", "In", "In", "In", "In", "In", "P", "P", "P", "P", "P", "Al", "Al", "Al", "Al", "Al", "P", "P", "P", "P", "P", "In", "In", "In", "In", "In", "P", "P", "P", "P", "P", "Al", "Al", "Al", "Al", "Al", "P", "P", "P", "P", "P", "In", "In", "In", "In", "In", "P", "P", "P", "P", "P", "Al", "Al", "Al", "Al", "Al", "P", "P", "Si", "P", "P", "Si", "Si", "Si", "Si", "Si", "Si", "Si", "Si", "W", "W", "W", "W", "W", "W", "W", "W", "Si", "Si", "Si", "Si", "Si", "Si", "Si", "Si", "Si", "Si", "Si", "Si", "Si", "Si", "Si", "Si", "W", "W", "W", "W", "W", "W", "W", "W", "Si", "Si", "Si", "Si", "Si", "Si", "Si", "Si", "Si", "Si", "Si", "Si", "Si", "Si", "Si", "Si", "W", "W", "W", "W", "W", "W", "W", "W"], "cartesian_positions_angstrom": [[-1.736, 9.904, -15.788], [-0.717, 6.888, -15.78], [2.286, 7.892, -15.769], [-2.724, 2.88, -15.782], [-3.742, 5.891, -15.774], [0.306, 3.89, -15.772], [-6.742, 4.901, -15.764], [-4.756, 8.894, -15.769], [-1.741, 4.874, -14.513], [0.273, 8.926, -14.494], [-2.722, 7.897, -14.49], [-3.715, 10.912, -14.481], [-0.74, 1.89, -14.455], [-4.741, 3.876, -14.471], [1.291, 5.919, -14.389], [-5.731, 6.866, -14.362], [2.293, 7.927, -13.226], [-0.785, 6.946, -13.203], [-3.654, 5.823, -13.206], [0.226, 3.931, -13.219], [-4.656, 8.9, -13.204], [-2.771, 2.867, -13.151], [-6.75, 4.826, -13.165], [-1.747, 9.909, -13.048], [0.287, 8.808, -11.956], [-3.838, 10.911, -11.926], [-1.614, 4.969, -11.929], [-0.638, 1.934, -11.92], [-2.755, 7.821, -11.843], [-4.771, 3.995, -11.851], [1.815, 4.373, -11.322], [-6.132, 6.111, -10.106], [-2.004, 9.948, -10.005], [2.014, 6.456, -9.842], [-2.021, 6.122, -9.699], [-1.978, 1.545, -9.721], [-4.143, 6.006, -8.363], [-3.969, 10.024, -8.305], [-0.034, 10.012, -8.319], [0.076, 1.983, -8.236], [0.02, 6.079, -8.225], [-4.047, 8.016, -7.027], [-4.012, 4.019, -7.03], [0.0, 4.011, -6.991], [-3.951, 12.012, -6.971], [-0.035, 8.05, -6.934], [-5.976, 4.004, -5.672], [2.0, 4.017, -5.688], [2.022, 8.027, -5.696], [-2.016, 4.014, -5.708], [-2.054, 8.023, -5.681], [-2.006, 10.03, -4.14], [-6.018, 6.018, -4.14], [2.006, 6.018, -4.14], [-2.006, 2.006, -4.14], [-2.006, 6.018, -4.14], [0.0, 10.03, -2.588], [-4.012, 6.018, -2.588], [-4.012, 10.03, -2.588], [0.0, 2.006, -2.588], [0.0, 6.018, -2.588], [-4.012, 4.012, -1.294], [-4.012, 8.024, -1.294], [0.0, 0.0, -1.294], [0.0, 4.012, -1.294], [0.0, 8.024, -1.294], [-6.018, 4.012, 0.0], [2.006, 4.012, 0.0], [2.006, 8.024, 0.0], [-2.006, 4.012, 0.0], [-2.006, 8.024, 0.0], [-2.006, 10.03, 1.552], [-6.018, 6.018, 1.552], [2.006, 6.018, 1.552], [-2.006, 2.006, 1.552], [-2.006, 6.018, 1.552], [0.0, 10.03, 3.104], [-4.012, 6.018, 3.104], [-4.012, 10.03, 3.104], [0.0, 2.006, 3.104], [0.0, 6.018, 3.104], [-4.012, 4.012, 4.398], [-4.012, 8.024, 4.398], [0.0, 0.0, 4.398], [0.0, 4.012, 4.398], [0.0, 8.024, 4.398], [-5.998, 3.994, 5.704], [2.003, 4.008, 5.716], [2.01, 8.053, 5.68], [-2.017, 3.986, 5.73], [-2.016, 8.032, 5.664], [-2.09, 6.044, 7.208], [2.064, 6.059, 7.22], [-1.93, 9.996, 7.247], [-6.029, 5.994, 7.252], [-2.039, 1.973, 7.309], [-0.031, 6.186, 8.65], [-3.93, 10.067, 8.76], [-0.002, 1.929, 8.836], [-4.048, 6.0, 8.862], [-0.006, 9.892, 8.95], [-0.012, 4.122, 9.735], [-4.058, 3.929, 10.119], [-3.997, 8.079, 10.104], [-0.073, 7.883, 10.367], [-7.96, 3.962, 10.249], [1.896, 4.583, 10.976], [-1.932, 4.201, 11.032], [2.575, 6.655, 11.728], [-5.986, 4.023, 11.63], [-2.15, 7.984, 11.652], [-2.187, 5.881, 12.525], [-0.619, 0.823, 12.97], [-3.669, 9.578, 13.008], [-4.479, 2.735, 13.088], [0.44, 7.523, 12.941], [-5.494, 5.716, 13.094], [1.432, 4.578, 13.139], [-1.513, 3.484, 13.097], [-6.571, 3.654, 14.258], [-1.558, 8.687, 14.241], [2.408, 6.702, 14.318], [-2.579, 1.626, 14.365], [-3.552, 4.688, 14.381], [-0.529, 5.621, 14.37], [0.462, 2.622, 14.408], [-4.627, 7.694, 14.462], [-2.557, 6.712, 15.558], [-4.599, 2.635, 15.618], [-3.57, 9.69, 15.607], [-0.56, 0.628, 15.623], [0.409, 7.662, 15.619], [-5.574, 5.64, 15.666], [1.467, 4.667, 15.698], [-1.564, 3.638, 15.668], [-3.556, 4.672, 16.955], [-2.572, 1.645, 16.942], [0.437, 2.647, 16.97], [-6.586, 3.652, 16.948], [-1.572, 8.671, 16.932], [-0.582, 5.664, 16.96], [2.445, 6.674, 16.966], [-4.565, 7.672, 16.966], [-5.576, 5.652, 18.273], [-4.582, 2.655, 18.254], [-1.571, 3.653, 18.273], [-0.56, 0.642, 18.263], [-3.566, 9.68, 18.267], [-2.568, 6.676, 18.256], [0.436, 7.672, 18.255], [1.437, 4.664, 18.287], [-3.574, 4.66, 19.557], [-2.571, 1.648, 19.553], [0.441, 2.653, 19.565], [-6.581, 3.655, 19.564], [-1.565, 8.677, 19.555], [-0.569, 5.664, 19.56], [2.445, 6.668, 19.566], [-4.576, 7.669, 19.566], [-5.58, 5.66, 20.896], [-4.578, 2.658, 20.885], [-1.566, 3.655, 20.892], [-0.563, 0.654, 20.895], [-3.571, 9.678, 20.896], [-2.569, 6.665, 20.889], [0.434, 7.67, 20.889], [1.44, 4.658, 20.9], [0.439, 2.655, 22.189], [-6.58, 3.659, 22.182], [-3.573, 4.654, 22.192], [-2.578, 1.654, 22.185], [2.446, 6.672, 22.204], [-4.572, 7.663, 22.206], [-1.565, 8.678, 22.184], [-0.567, 5.664, 22.174]]}}, {"contact_face": "(112)", "contact_strains_percent": [-0.7, -1.2], "area_angstrom2": 80.5, "formula": "Al20In20P46Si52W28", "electron_barrier_eV": 1.15, "hole_barrier_eV": 1.08, "interface_energy_J_per_m2": 1.96, "rough_electron_barriers_at_the_semiconductors_upper_and_lower_faces_from_the_field_in_its_middle_eV": [1.04, 1.26], "k_mesh": [4, 4, 1], "largest_force_eV_per_angstrom": 0.093, "relaxation_settled": true, "thickest_mixed_layer_angstrom": 0.0, "contact_atoms": 80, "contact_atoms_over_3.6_angstrom_from_the_semiconductors": 48, "structure_from_the_learned_potential": {"lattice_angstrom": [[4.012, 8.024, 0.0], [-8.024, 4.012, 0.0], [-2.884, 2.063, 37.514]], "species": ["Si", "Si", "Si", "Si", "Si", "Si", "Si", "Si", "W", "W", "W", "W", "Si", "Si", "Si", "Si", "Si", "Si", "Si", "Si", "W", "W", "W", "W", "P", "P", "P", "P", "P", "In", "In", "In", "In", "In", "P", "P", "P", "P", "P", "Al", "Al", "Al", "Al", "Al", "P", "P", "P", "P", "P", "In", "In", "In", "In", "In", "P", "P", "P", "P", "P", "Al", "Al", "Al", "Al", "Al", "P", "P", "P", "P", "P", "In", "In", "In", "In", "In", "P", "P", "P", "P", "P", "Al", "Al", "Al", "Al", "Al", "P", "P", "P", "P", "P", "In", "In", "In", "In", "In", "P", "P", "P", "P", "P", "Al", "Al", "Al", "Al", "Al", "P", "P", "P", "P", "P", "P", "Si", "Si", "Si", "Si", "W", "W", "W", "W", "Si", "Si", "Si", "Si", "Si", "Si", "Si", "Si", "W", "W", "W", "W", "Si", "Si", "Si", "Si", "Si", "Si", "Si", "Si", "W", "W", "W", "W", "Si", "Si", "Si", "Si", "Si", "Si", "Si", "Si", "W", "W", "W", "W", "Si", "Si", "Si", "Si", "Si", "Si", "Si", "Si", "W", "W", "W", "W"], "cartesian_positions_angstrom": [[-2.804, 8.329, -15.647], [1.209, 6.321, -15.636], [-4.812, 4.301, -15.611], [-0.803, 2.301, -15.606], [-1.311, 6.288, -15.037], [-5.324, 8.314, -14.989], [-7.326, 4.286, -14.974], [-3.32, 2.279, -14.974], [-3.792, 6.319, -14.394], [0.188, 4.321, -14.39], [2.199, 8.3, -14.346], [-1.818, 10.298, -14.336], [-0.334, 8.272, -13.728], [-6.343, 6.278, -13.688], [-2.325, 4.236, -13.653], [-4.331, 10.292, -13.6], [-2.854, 8.348, -13.0], [1.226, 6.329, -12.971], [-4.69, 4.438, -12.823], [-0.774, 2.369, -12.828], [-7.302, 4.326, -12.49], [-1.303, 6.319, -12.494], [-5.386, 8.249, -12.458], [-3.343, 2.153, -12.434], [-3.781, 6.388, -11.891], [0.15, 4.321, -11.902], [-1.669, 10.663, -11.8], [2.33, 8.338, -11.796], [-0.517, 8.16, -11.156], [-6.242, 5.963, -10.272], [2.198, 5.677, -10.046], [-2.21, 2.56, -9.842], [-1.96, 5.626, -9.749], [-1.951, 9.548, -9.456], [-4.162, 5.992, -8.422], [-0.067, 2.096, -8.415], [0.168, 6.011, -8.359], [-4.065, 10.026, -8.222], [-3.956, 2.038, -8.057], [-0.011, 0.1, -7.055], [0.032, 4.036, -7.022], [-4.049, 7.952, -7.007], [0.069, 7.972, -6.965], [-4.057, 4.103, -6.939], [-6.068, 4.034, -5.689], [2.004, 3.995, -5.678], [2.054, 8.017, -5.678], [-1.993, 4.039, -5.708], [-2.002, 7.996, -5.728], [-2.006, 10.03, -4.14], [-6.018, 6.018, -4.14], [2.006, 6.018, -4.14], [-2.006, 2.006, -4.14], [-2.006, 6.018, -4.14], [0.0, 10.03, -2.588], [-4.012, 6.018, -2.588], [-4.012, 10.03, -2.588], [0.0, 2.006, -2.588], [0.0, 6.018, -2.588], [-4.012, 4.012, -1.294], [-4.012, 8.024, -1.294], [0.0, 0.0, -1.294], [0.0, 4.012, -1.294], [0.0, 8.024, -1.294], [-6.018, 4.012, 0.0], [2.006, 4.012, 0.0], [2.006, 8.024, 0.0], [-2.006, 4.012, 0.0], [-2.006, 8.024, 0.0], [-2.006, 10.03, 1.552], [-6.018, 6.018, 1.552], [2.006, 6.018, 1.552], [-2.006, 2.006, 1.552], [-2.006, 6.018, 1.552], [0.0, 10.03, 3.104], [-4.012, 6.018, 3.104], [-4.012, 10.03, 3.104], [0.0, 2.006, 3.104], [0.0, 6.018, 3.104], [-4.012, 4.012, 4.398], [-4.012, 8.024, 4.398], [0.0, 0.0, 4.398], [0.0, 4.012, 4.398], [0.0, 8.024, 4.398], [-6.002, 3.981, 5.669], [2.022, 4.046, 5.718], [1.986, 8.021, 5.673], [-2.009, 3.986, 5.708], [-2.014, 8.014, 5.723], [-5.887, 5.994, 7.18], [-2.092, 1.964, 7.262], [-2.063, 10.04, 7.266], [-1.941, 5.988, 7.262], [1.954, 6.077, 7.277], [0.06, 1.917, 8.583], [-4.066, 10.182, 8.855], [-3.935, 5.963, 8.842], [-0.1, 9.964, 8.864], [0.003, 6.043, 8.912], [0.044, 3.829, 9.933], [-4.082, 8.097, 9.974], [-7.869, 4.18, 10.185], [-3.967, 3.924, 10.2], [-0.221, 8.054, 10.418], [-5.949, 7.429, 11.168], [-1.982, 1.095, 11.281], [-1.859, 3.423, 11.276], [-2.414, 8.421, 11.561], [-5.881, 4.211, 11.751], [0.018, 6.38, 12.218], [-2.812, 6.384, 12.671], [1.278, 4.612, 12.77], [-4.562, 2.353, 12.816], [-0.552, 0.32, 12.816], [-5.239, 6.25, 13.335], [-3.071, 10.384, 13.35], [-1.207, 4.495, 13.404], [0.831, 8.378, 13.451], [0.29, 2.418, 13.88], [2.432, 6.406, 13.967], [-3.675, 4.392, 14.003], [-1.63, 8.411, 14.061], [-4.191, 8.344, 14.497], [-2.158, 2.405, 14.626], [-6.201, 4.374, 14.666], [-0.151, 6.43, 14.724], [1.334, 4.381, 15.292], [-2.68, 6.407, 15.317], [-0.686, 0.369, 15.36], [-4.676, 2.375, 15.372], [-3.181, 10.377, 15.924], [-5.19, 6.385, 15.929], [-1.18, 4.392, 15.972], [0.846, 8.411, 16.008], [-1.68, 8.383, 16.643], [2.337, 6.37, 16.617], [-3.69, 4.375, 16.62], [0.322, 2.366, 16.592], [-2.176, 2.38, 17.287], [-6.2, 4.373, 17.282], [-0.17, 6.375, 17.307], [-4.193, 8.379, 17.259], [-2.682, 6.382, 17.924], [1.335, 4.371, 17.92], [-4.684, 2.376, 17.942], [-0.674, 0.368, 17.935], [0.831, 8.383, 18.612], [-3.188, 10.38, 18.577], [-1.177, 4.366, 18.601], [-5.196, 6.367, 18.581], [0.323, 2.362, 19.241], [-3.688, 4.369, 19.245], [2.332, 6.373, 19.24], [-1.682, 8.38, 19.241], [-0.171, 6.379, 19.908], [-4.187, 8.378, 19.875], [-2.177, 2.369, 19.909], [-6.193, 4.369, 19.897], [-0.679, 0.352, 20.56], [-4.689, 2.357, 20.562], [1.325, 4.352, 20.538], [-2.69, 6.36, 20.542], [-5.2, 6.359, 21.2], [-1.18, 4.361, 21.208], [-3.186, 10.381, 21.183], [0.824, 8.379, 21.211]]}, "structure_relaxed_in_r2scan": {"lattice_angstrom": [[4.012, 8.024, 0.0], [-8.024, 4.012, 0.0], [-2.907, 2.183, 37.558]], "species": ["Si", "Si", "Si", "Si", "Si", "Si", "Si", "Si", "W", "W", "W", "W", "Si", "Si", "Si", "Si", "Si", "Si", "Si", "Si", "W", "W", "W", "W", "P", "P", "P", "P", "P", "In", "In", "In", "In", "In", "P", "P", "P", "P", "P", "Al", "Al", "Al", "Al", "Al", "P", "P", "P", "P", "P", "In", "In", "In", "In", "In", "P", "P", "P", "P", "P", "Al", "Al", "Al", "Al", "Al", "P", "P", "P", "P", "P", "In", "In", "In", "In", "In", "P", "P", "P", "P", "P", "Al", "Al", "Al", "Al", "Al", "P", "P", "P", "P", "P", "In", "In", "In", "In", "In", "P", "P", "P", "P", "P", "Al", "Al", "Al", "Al", "Al", "P", "P", "P", "P", "P", "P", "Si", "Si", "Si", "Si", "W", "W", "W", "W", "Si", "Si", "Si", "Si", "Si", "Si", "Si", "Si", "W", "W", "W", "W", "Si", "Si", "Si", "Si", "Si", "Si", "Si", "Si", "W", "W", "W", "W", "Si", "Si", "Si", "Si", "Si", "Si", "Si", "Si", "W", "W", "W", "W", "Si", "Si", "Si", "Si", "Si", "Si", "Si", "Si", "W", "W", "W", "W"], "cartesian_positions_angstrom": [[-2.786, 8.28, -15.637], [1.236, 6.271, -15.625], [-4.792, 4.261, -15.611], [-0.777, 2.256, -15.597], [-1.296, 6.238, -15.04], [-5.295, 8.272, -14.984], [-7.297, 4.245, -14.984], [-3.291, 2.236, -14.98], [-3.777, 6.262, -14.387], [0.222, 4.268, -14.38], [2.205, 8.262, -14.309], [-1.783, 10.246, -14.353], [-0.308, 8.208, -13.758], [-6.321, 6.23, -13.674], [-2.304, 4.197, -13.638], [-4.322, 10.25, -13.584], [-2.835, 8.312, -12.945], [1.214, 6.282, -12.924], [-4.694, 4.373, -12.837], [-0.758, 2.298, -12.858], [-7.292, 4.242, -12.503], [-1.306, 6.243, -12.507], [-5.358, 8.21, -12.469], [-3.345, 2.111, -12.435], [-3.808, 6.313, -11.878], [0.133, 4.244, -11.875], [-1.679, 10.488, -11.88], [2.369, 8.26, -11.749], [-0.851, 8.294, -11.186], [-6.279, 5.862, -10.316], [2.248, 5.751, -10.149], [-2.2, 2.436, -9.891], [-1.913, 5.854, -9.731], [-1.985, 9.711, -9.314], [-4.152, 5.984, -8.448], [-0.075, 2.106, -8.423], [0.219, 6.027, -8.362], [-4.139, 10.047, -8.195], [-3.92, 2.049, -8.028], [-0.028, 0.121, -7.037], [0.031, 4.042, -7.036], [-4.059, 7.941, -7.015], [0.05, 7.965, -6.948], [-4.026, 4.124, -6.93], [-6.06, 4.038, -5.696], [1.997, 3.995, -5.683], [2.036, 8.026, -5.667], [-1.977, 4.042, -5.695], [-2.02, 7.999, -5.724], [-2.006, 10.03, -4.14], [-6.018, 6.018, -4.14], [2.006, 6.018, -4.14], [-2.006, 2.006, -4.14], [-2.006, 6.018, -4.14], [0.0, 10.03, -2.588], [-4.012, 6.018, -2.588], [-4.012, 10.03, -2.588], [0.0, 2.006, -2.588], [0.0, 6.018, -2.588], [-4.012, 4.012, -1.294], [-4.012, 8.024, -1.294], [0.0, 0.0, -1.294], [0.0, 4.012, -1.294], [0.0, 8.024, -1.294], [-6.018, 4.012, 0.0], [2.006, 4.012, 0.0], [2.006, 8.024, 0.0], [-2.006, 4.012, 0.0], [-2.006, 8.024, 0.0], [-2.006, 10.03, 1.552], [-6.018, 6.018, 1.552], [2.006, 6.018, 1.552], [-2.006, 2.006, 1.552], [-2.006, 6.018, 1.552], [0.0, 10.03, 3.104], [-4.012, 6.018, 3.104], [-4.012, 10.03, 3.104], [0.0, 2.006, 3.104], [0.0, 6.018, 3.104], [-4.012, 4.012, 4.398], [-4.012, 8.024, 4.398], [0.0, 0.0, 4.398], [0.0, 4.012, 4.398], [0.0, 8.024, 4.398], [-6.002, 3.966, 5.67], [2.02, 4.026, 5.717], [1.99, 8.009, 5.666], [-2.009, 3.954, 5.709], [-2.012, 8.012, 5.714], [-5.903, 5.972, 7.182], [-2.068, 1.928, 7.273], [-2.047, 10.024, 7.272], [-1.945, 5.971, 7.227], [1.956, 6.062, 7.262], [0.077, 1.832, 8.633], [-4.064, 10.152, 8.847], [-3.932, 5.969, 8.814], [-0.076, 9.926, 8.876], [-0.007, 6.007, 8.869], [0.047, 3.805, 9.883], [-4.101, 8.079, 9.979], [-7.854, 4.078, 10.262], [-3.906, 3.937, 10.131], [-0.288, 7.978, 10.379], [-5.985, 7.398, 11.139], [-2.003, 1.178, 11.327], [-1.829, 3.466, 11.258], [-2.444, 8.461, 11.564], [-5.681, 4.204, 11.808], [0.061, 6.446, 12.195], [-2.808, 6.408, 12.712], [1.211, 4.591, 12.729], [-4.62, 2.336, 12.811], [-0.629, 0.28, 12.826], [-5.237, 6.286, 13.35], [-3.114, 10.418, 13.343], [-1.213, 4.522, 13.441], [0.834, 8.444, 13.501], [0.281, 2.432, 13.887], [2.382, 6.404, 13.943], [-3.69, 4.41, 14.027], [-1.644, 8.426, 14.065], [-4.207, 8.369, 14.49], [-2.177, 2.451, 14.612], [-6.219, 4.397, 14.661], [-0.175, 6.467, 14.722], [1.315, 4.425, 15.278], [-2.684, 6.441, 15.33], [-0.681, 0.406, 15.337], [-4.696, 2.422, 15.37], [-3.207, 10.418, 15.935], [-5.215, 6.43, 15.94], [-1.195, 4.431, 15.986], [0.83, 8.455, 16.029], [-1.694, 8.433, 16.661], [2.327, 6.413, 16.623], [-3.704, 4.419, 16.637], [0.311, 2.406, 16.594], [-2.184, 2.424, 17.31], [-6.209, 4.423, 17.308], [-0.177, 6.425, 17.326], [-4.206, 8.426, 17.275], [-2.69, 6.433, 17.948], [1.325, 4.425, 17.941], [-4.692, 2.432, 17.971], [-0.682, 0.418, 17.956], [0.821, 8.436, 18.643], [-3.197, 10.436, 18.602], [-1.186, 4.424, 18.626], [-5.204, 6.421, 18.608], [0.319, 2.417, 19.258], [-3.695, 4.426, 19.27], [2.329, 6.426, 19.26], [-1.689, 8.439, 19.266], [-0.176, 6.438, 19.933], [-4.191, 8.436, 19.898], [-2.182, 2.428, 19.931], [-6.2, 4.43, 19.924], [-0.69, 0.412, 20.581], [-4.691, 2.417, 20.598], [1.319, 4.419, 20.572], [-2.69, 6.426, 20.582], [-5.202, 6.42, 21.226], [-1.186, 4.421, 21.216], [-3.189, 10.442, 21.212], [0.82, 8.443, 21.231]]}}], "notes_on_the_results": {"notes": ["in cells 1 and 2 the two interfaces together are rich in the semiconductor's anions, as the search could choose among a face's endings and add atoms; a real contact with fewer to draw on could have another barrier", "the search could add or remove atoms at the chemical potentials given, as if from a reservoir, and the interface energy includes what that gained; had the two crystals been their only source, with pure elements left over or the alloy's proportions shifted, the same cells would give 2.33 J/m², or less if those elements reacted in turn", "along (001) this ordered alloy is a stack of pure planes, and the search tried only three of each face's four endings, so which parent compound's layer meets the contact, and a surplus of up to a plane, may come from that limit or from only a slight preference"]}, "run_times": ["structure search with the learned potential PET-MAD, 6 runs (137 to 201 atoms): 542 to 891 s each on 16 vCPUs (AMD EPYC, Intel Xeon).", "r²SCAN relaxation in our DFT code, 2 runs (166 to 175 atoms): 194 to 476 s each on 16 vCPUs (AMD EPYC).", "r²SCAN single point in our DFT code (175 atoms): 926 s on 16 vCPUs (AMD EPYC).", "r²SCAN single point in our DFT code (166 atoms): 169 s on 16 vCPUs (AMD EPYC)."]}